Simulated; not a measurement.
{"formula": "SnSe", "space_group": "Pnma", "property": "spin–orbit splittings at the band edges", "method": {"name": "r²SCAN with spin–orbit coupling", "program": "dft", "known_error": "In our tests on 11 semiconductors with no atom heavier than tellurium, r²SCAN's split-off energies were typically 5% under the measured ones (in Carrier and Wei, arXiv:cond-mat/0403409), while its gaps are usually too narrow, and its spin splittings have had only one test against measurement (Sakano et al., arXiv:1205.3005)."}, "notes": ["The bands, and so the gap, were made self-consistent with spin–orbit coupling, with no atom moved.", "The crystal has an inversion, which with time reversal keeps every level twofold, so no band's spins are split.", "Coordinates of k are in the reciprocal axes of the conventional cell."], "caution": "The crystal's structure or ground state is in some doubt; see the notes after the results.", "structure": {"cell": {"a": 11.528, "b": 4.121, "c": 4.576}, "sites": [["Sn", "4c", 0.1179, 0.25, 0.1161], ["Se", "4c", 0.3536, 0.25, 0.0145]], "relaxed_in": "r²SCAN+rVV10", "starting_structure": "a calculated one from the Materials Project"}, "values": {"r²SCAN_gap_without_the_coupling_eV": 0.9, "r²SCAN_gap_with_the_coupling_eV": 0.86, "valence_top_at": "near k = (0, 0, 0.32)", "conduction_bottom_at": "near k = (0, 0.33, 0)", "valence_spin_splitting_meV": 0, "valence_spin_splitting_coefficient_α_eV_Å": 0, "conduction_spin_splitting_meV": 0, "conduction_spin_splitting_coefficient_α_eV_Å": 0}, "measured": ["Measured: band gap 0.9 eV (orthorhombic GeS type).", "Measured: band gap 0.9 eV (Pnma, indirect).", "Measured: band gap 0.99 eV (orthorhombic (GeS-type, Pnma), single crystal, 20 K, x-polarised optical absorption)."], "ground_state": {"method": "r²SCAN+rVV10", "program": "dft", "energy_above_hull_meV_per_atom": 0, "magnetic_order": "none"}, "notes_on_the_results": {"notes": ["Without the coupling, neither edge is a threefold level that lies clear of the other bands, so no split-off energy is given.", "The remaining notes are on the crystal's structure and ground state.", "At its size, the gap in r²SCAN+rVV10 is typically 20 to 40% too narrow, by our tests, and can be under half the real one."]}, "run_times": {"this_property": ["r²SCAN single point, 2 runs (8 atoms): 15 s (48 k-points) and 17 s (192 k-points) on 4 vCPUs (Intel Xeon).", "r²SCAN single point with band energies, 3 runs (8 atoms, 48 k-points): from 15 s (bands at 50 k-points) to 32 s (bands at 84 k-points) on 4 vCPUs (Intel Xeon), summing to 65 s.", "r²SCAN+SOC single point with band energies (8 atoms, 48 k-points, with a search for the band edges): 6.8 min on 16 vCPUs (Intel Xeon).", "Together these used 1.9 vCPU-hours."]}}